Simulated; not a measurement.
{"formula": "HfPd9Ga2", "space_group": "P4/mmm", "property": "optical response and colour of a metal", "method": {"name": "r²SCAN", "program": "dft", "known_error": "In our tests on 21 metals, its reflectance near 633 nm missed the measured one by 4 percentage points in the median, but by 19 to 28 in copper, TiN and AuAl₂, and in an earlier test by 38 in VN."}, "notes": ["The spectrum is that of independent particles, without local fields or spin–orbit coupling. The free electrons' damping isn't calculated, but taken as 0.1 eV. The transitions between bands are smeared by 0.1 eV, and their lifetimes, which would smooth peaks and dips, are left out.", "A reflectance is a flat surface's at normal incidence, and the colour is that of its mirror reflection in daylight. They and ε are means over polarisations. The film is free-standing and has that mean ε, and the sunlight is AM1.5G. The sphere is far smaller than the wavelength, and a value for a range is a mean over photon energy.", "The lowest plasmon is taken as the first energy at which ε₁ rises through zero with an ε₂ under 2, or under 5 if that zero is sharp."], "structure": {"cell": {"a": 3.947, "c": 11.602}, "sites": [["Hf", "1a", 0, 0, 0], ["Pd", "1c", 0.5, 0.5, 0], ["Pd", "2e", 0, 0.5, 0.5], ["Pd", "2h", 0.5, 0.5, 0.3349], ["Pd", "4i", 0, 0.5, 0.1708], ["Ga", "2g", 0, 0, 0.3413]], "relaxed_in": "r²SCAN", "starting_structure": "a calculated one from the Alexandria database"}, "values": {"unscreened_plasma_energy_of_free_electrons_eV": 3.51, "least_unscreened_plasma_energy_over_polarisations_eV": 3.04, "polarisation_of_plasmon_and_onset": "across c", "lowest_plasmon_eV": null, "interband_onset_eV": null, "reflectance_percent": {"450 nm": 65, "550 nm": 61, "633 nm": 58, "650 nm": 57}, "permittivity_at_633_nm": {"ε1": 8.0, "ε2": 31}, "interband_ε2": {"0.5 eV": 48, "0.75 eV": 46, "1 eV": 35, "1.25 eV": 26, "1.5 eV": 25, "2 eV": 32, "3 eV": 13, "5 eV": 7.3}, "colour_CIELAB": {"L*": 82, "a*": -2, "b*": -3, "C*": 4}, "sunlight_absorbed_by_an_opaque_piece_percent": 41, "daylight_through_a_10_nm_film_percent": 13, "width_of_hyperbolic_range_eV": 0.0, "absorption_of_a_small_sphere_in_water_um2_per_um3": {"400 to 700 nm": 12, "700 to 1350 nm": 4.2}, "mean_interband_ε2_from_800_to_2500_nm": 36}, "ground_state": {"method": "r²SCAN", "program": "dft", "energy_above_hull_meV_per_atom": 24, "magnetic_order": "none"}, "notes_on_the_results": {"notes": ["The free electrons' plasma energy is 3.51 eV (3.7 across c and 3.0 along c). The plasmon is given for light polarised across c, where the crystal conducts best. That polarisation's ε₁ first rises through zero at 0.52 eV, but with an ε₂ of 56 that is too damped to count as a plasmon. That polarisation has no plasmon up to 24 eV.", "Up to 8 eV, the mean ε₂ of the transitions between bands has local peaks of 53 at 0.6 eV and 32 at 2.2 eV. For light polarised across c, the ε₂ of the transitions between bands is already over 1 at 0.3 eV, the lowest energy that is looked at, so no onset is given.", "The absorption of a small sphere of it in water has no strong, clear peak between 0.5 and 5 eV, but rises to 72 μm² per μm³ by 5 eV. The sphere's plasmon needs ε₁ near −3.5 and a small ε₂.", "From 0.97 eV to 1.30 eV, ε₁ is negative for one polarisation and positive for another, and that is the widest of several such stretches. But to count as hyperbolic it has to be larger in size than ε₂ in both, and no such range is 0.05 eV wide. Within that stretch it comes nearest at 1.12 eV, where ε is 7.8 + 26i across c and −8.4 + 38i along c."]}, "run_times": {"this_property": ["r²SCAN single point with independent-particle optics (12 atoms, 324 k-points, 162-point k-mesh for the optics, 214 bands, k·p interpolation between the k-points): 3.5 min on 4 vCPUs (AMD EPYC)."]}}